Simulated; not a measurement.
{"formula": "Hf3Pd3Sb4", "space_group": "I-43d", "property": "effective masses", "method": {"name": "r²SCAN without spin–orbit coupling or phonons, as the bare bands' conductivity masses, averaged over each edge's carriers at 300 K", "program": "The DFT code and BoltzTraP2 26.3.1", "known_error": "In our tests against HSE06 with spin–orbit coupling, r²SCAN's mean masses were 8% off for the electrons of 12 semiconductors and 13% off for the holes of nine, which were mostly too light."}, "notes": ["The distance to the next band is the least at one k-point, among the states within 0.1 eV of the edge.", "Spin–orbit coupling on its heavy atoms can change the masses markedly.", "Coordinates of k are in the reciprocal axes of the conventional cell."], "caution": "The crystal's structure or ground state is in some doubt; see the notes after the results.", "structure": {"cell": {"a": 9.375}, "sites": [["Hf", "12a", 0.375, 0, 0.25], ["Pd", "12b", 0.875, 0, 0.25], ["Sb", "16c", 0.09, 0.09, 0.09]], "relaxed_in": "r²SCAN", "starting_structure": "a calculated one from the Alexandria database"}, "values": {"electron_mass_mₑ": 0.42, "electron_density_of_states_mass_mₑ": 0.71, "effective_density_of_conduction_states_at_300_K_per_cm3": 1.5e+19, "conduction_bottom_at": "Γ", "distance_to_the_next_conduction_band_eV": 0.0, "hole_mass_mₑ": 1.9, "hole_density_of_states_mass_mₑ": 11, "effective_density_of_valence_states_at_300_K_per_cm3": 9.4e+20, "valence_top_at": "near k = (0.36, 0.36, 0)", "distance_to_the_next_valence_band_eV": 0.0}, "ground_state": {"method": "r²SCAN", "program": "dft", "energy_above_hull_meV_per_atom": 91, "magnetic_order": "none"}, "notes_on_the_results": {"notes": ["Two bands meet at the conduction bottom, to within 5 meV.", "The remaining notes are on the crystal's structure and ground state.", "Without spin–orbit coupling, a narrow gap in r²SCAN of a compound of Sb, Te, Hg or Tl can be too wide as well as too narrow."]}, "run_times": {"this_property": ["r²SCAN single point with band energies, 2 runs (20 atoms, 4×4×4 k-mesh): 40 s (bands at 1 k-point) and 60 s (bands at 10 k-points) on 4 vCPUs (Intel Xeon).", "r²SCAN single point with band energies, 6 runs (20 atoms, 4×4×4 k-mesh): from 22 s (bands at 69 k-points) to 6.7 min (bands at 320 k-points) on 16 vCPUs, summing to 15 min.", "BoltzTraP2, band interpolation and Boltzmann transport (20 atoms, 6 bands, 434 irreducible k-points): 8 s on 4 vCPUs (AMD EPYC).", "Together these used 4.2 vCPU-hours."]}}